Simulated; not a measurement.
{"formula": "SrNi4O8", "space_group": "R-3m", "property": "a calculation that gave no result", "of": {"calculation": "the phonons' Boltzmann equation", "settings": {"functional": "r2SCAN+U", "temperature": 300, "grain": 100}}, "method": {"name": "the phonons' Boltzmann equation, for the crystal as relaxed in r²SCAN+U (U = 2.4 eV on Ni)", "program": "dft"}, "notes": ["The remaining notes are on the crystal's structure and ground state.", "In our tests on oxides of divalent Mn or Ni, the gap in r²SCAN with a U was mostly too narrow, by up to 1.8 eV.", "r²SCAN+U can choose the wrong magnetic order, or give one to a crystal that really has none."], "caution": "The crystal's structure or ground state is in some doubt; see the notes after the results.", "structure": {"cell": {"a": 5.667, "c": 17.921}, "sites": [["Sr", "3a", 0, 0, 0], ["Ni", "3b", 0, 0, 0.5], ["Ni", "9d", 0.5, 0, 0.5], ["O", "6c", 0, 0, 0.2199], ["O", "18h", 0.1562, 0.8438, 0.1114]], "relaxed_in": "r²SCAN+U (U = 2.4 eV on Ni)", "starting_structure": "a calculated one from the Materials Project"}, "ground_state": {"method": "r²SCAN+U", "program": "dft", "energy_above_hull_meV_per_atom": 37, "magnetic_order": "antiferromagnetic"}, "notes_on_the_results": {"notes": ["The conductivity isn't settled, since in 1 of the first 2 pairs of displaced supercells the electrons settled with other magnetic moments than the crystal's at rest.", "The remaining notes are on the crystal's structure and ground state.", "Learned potentials relaxed some other structures of this formula and put them higher, and DFT didn't calculate them, so one may still be lower."]}, "run_times": {"this_calculation": ["Drawing of randomly displaced supercells: 2 s on 4 vCPUs (AMD EPYC).", "r²SCAN+U single point, 2 runs (spin-polarised): 4.4 min (78 atoms, 2×2×2 k-mesh) and 19 min (130 atoms, 6 k-points) on 16 vCPUs (AMD EPYC).", "r²SCAN+U single point, 2 runs (spin-polarised): 16 min (78 atoms, 2×2×2 k-mesh) and 94 min (130 atoms, 6 k-points) on 32 vCPUs.", "r²SCAN+U single point, with its SCF unconverged (78 atoms, 2×2×2 k-mesh, spin-polarised): 9.8 min on 16 vCPUs (AMD EPYC).", "Together these used 68 vCPU-hours."]}}